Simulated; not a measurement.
{"material": "amorphous Sc₀.₇La₀.₃O₁.₅ on monolayer WS₂", "family": "amorphous insulators on monolayer channels", "design": {"channel": "WS2", "host": "Sc", "guest": "La", "share": 0.3, "nitrogen": 0}, "what": "one cell of amorphous Sc₀.₇La₀.₃O₁.₅", "formula": "La12Sc28O60", "method": "Quenched from the melt with the learned potential PET-MAD, which also gave the vibrations, and relaxed with its cell in r²SCAN (our DFT code). The gap with vibrations is from one snapshot, so its difference from the gap at rest is noisy. A gap is at Γ. It passes over one filled level for every 20 anions, and up to as many empty ones that are spread over fewer than ten atoms. Our DFT code is version 0.2.0, and VASP is version 6.6.1, in our patched build r10. PET-MAD gives forces in two ways, as the gradient of its energy and by a quicker direct prediction, which needn't agree with it. This cell was quenched with the gradient, and the glasses in the method's own check against measurements with the direct forces. The optical permittivity is from r²SCAN in VASP.", "check_against_measurements": {"summary": "This method failed its check, against 20 barriers for holes by photoemission on MoS₂ and WS₂ of one or more layers. A change of insulator was 1.31 eV off (root mean square), where 0.5 was allowed and predicting no change gives 1.28. The values were 1.0 eV off, and the worst, one each of TiO₂ and ZnO, 2.5 eV. Three changes of channel on silica were 0.95 eV off, against 0.57. Six conduction edges by internal photoemission were from 0.4 eV too low to 1.4 eV too high. These figures are from before hydrogen was tethered to the anions in the melt. The channel's gap, which the barrier for electrons subtracts, is unchecked, as are the density, the permittivity and the bonds.", "properties": {}}, "caveats": ["By our own rule, a cell is partly crystallised if its cations' strongest Bragg peak is over half a perfect crystal's. Glassy ones have 0.15 to 0.4 of it, and some lie between.", "The hybrid's gaps of these glasses can miss those of real films by about 2 eV either way. Silica's is 9.9 eV against a measured 8.9 (Afanas'ev and Stesmans, 2000)."], "quench_ps": 13.8, "partly_crystallised": false, "density_g_cm3": 4.501, "optical_permittivity_zz": 4.109, "gap_ev": {"r2scan": 4.052, "hse06": 5.168, "dielectric_dependent_pbe0": 5.859, "dielectric_dependent_pbe0_with_vibrations": 5.595}, "cations": {"La": {"anions_around": 7.0, "median_bond_angstrom": 2.489}, "Sc": {"anions_around": 5.536, "median_bond_angstrom": 2.09}}, "largest_force_left_ev_angstrom": 0.044, "structure_from_learned_potential": {"lattice_angstrom": [[11.264, 0.0, 0.0], [0.0, 11.264, 0.0], [0.0, 0.0, 11.264]], "sites_fractional": [["La", 0.3223, 0.9048, 0.7229], ["La", 0.9489, 0.7594, 0.2792], ["La", 0.9924, 0.069, 0.7198], ["Sc", 0.2044, 0.5227, 0.2995], ["Sc", 0.5476, 0.7173, 0.6213], ["O", 0.751, 0.0757, 0.3845], ["O", 0.4369, 0.5091, 0.926], ["Sc", 0.8317, 0.1421, 0.9767], ["O", 0.5928, 0.844, 0.9892], ["O", 0.0161, 0.976, 0.2679], ["O", 0.7284, 0.4871, 0.1883], ["O", 0.2541, 0.0683, 0.0649], ["O", 0.7519, 0.5586, 0.9153], ["La", 0.586, 0.3986, 0.0358], ["O", 0.255, 0.3067, 0.0222], ["O", 0.9875, 0.1923, 0.3937], ["O", 0.573, 0.5208, 0.4175], ["O", 0.9941, 0.1782, 0.1098], ["Sc", 0.0127, 0.8364, 0.9038], ["O", 0.0165, 0.413, 0.5791], ["Sc", 0.8983, 0.1113, 0.2568], ["O", 0.0516, 0.4376, 0.329], ["La", 0.9251, 0.4052, 0.1651], ["O", 0.1997, 0.9008, 0.5043], ["Sc", 0.2654, 0.74, 0.4495], ["O", 0.1483, 0.6984, 0.3097], ["Sc", 0.1293, 0.5242, 0.6704], ["Sc", 0.0388, 0.7995, 0.6097], ["O", 0.966, 0.5938, 0.7231], ["O", 0.4692, 0.7678, 0.7871], ["O", 0.9221, 0.7099, 0.4853], ["O", 0.4411, 0.0202, 0.8652], ["O", 0.1294, 0.8743, 0.7681], ["Sc", 0.7627, 0.6385, 0.0789], ["O", 0.9263, 0.6082, 0.1507], ["Sc", 0.6371, 0.4471, 0.5965], ["Sc", 0.3533, 0.1748, 0.9244], ["Sc", 0.1052, 0.0372, 0.4347], ["O", 0.4807, 0.1961, 0.0447], ["O", 0.781, 0.4012, 0.4855], ["Sc", 0.8899, 0.5476, 0.5503], ["O", 0.9138, 0.8385, 0.7382], ["O", 0.046, 0.4097, 0.9776], ["O", 0.4022, 0.2824, 0.7873], ["O", 0.7649, 0.0606, 0.1341], ["Sc", 0.6461, 0.1474, 0.2467], ["Sc", 0.8119, 0.691, 0.7867], ["Sc", 0.3879, 0.46, 0.7634], ["O", 0.2536, 0.0952, 0.348], ["O", 0.1663, 0.6672, 0.5799], ["Sc", 0.6717, 0.4042, 0.3295], ["O", 0.849, 0.7716, 0.9587], ["O", 0.6856, 0.7913, 0.7186], ["La", 0.7605, 0.9165, 0.5488], ["O", 0.4957, 0.0586, 0.2624], ["O", 0.4812, 0.5412, 0.6354], ["O", 0.9826, 0.0002, 0.9569], ["O", 0.2691, 0.3979, 0.6074], ["O", 0.2263, 0.5193, 0.816], ["Sc", 0.265, 0.221, 0.6686], ["Sc", 0.0943, 0.0029, 0.1041], ["Sc", 0.2425, 0.7451, 0.156], ["O", 0.6642, 0.3552, 0.7468], ["O", 0.5841, 0.9822, 0.6431], ["O", 0.3517, 0.7806, 0.0208], ["O", 0.9743, 0.9566, 0.5373], ["La", 0.345, 0.2246, 0.2175], ["Sc", 0.0904, 0.238, 0.9605], ["Sc", 0.4819, 0.6861, 0.955], ["Sc", 0.2169, 0.4742, 0.9852], ["O", 0.3656, 0.823, 0.2741], ["O", 0.8081, 0.1395, 0.6253], ["O", 0.7698, 0.3065, 0.9989], ["O", 0.4046, 0.7989, 0.5501], ["O", 0.3691, 0.0931, 0.6162], ["O", 0.1249, 0.1675, 0.5723], ["O", 0.6285, 0.7817, 0.4644], ["O", 0.7906, 0.2678, 0.2799], ["O", 0.7514, 0.7894, 0.1872], ["Sc", 0.5972, 0.9149, 0.8155], ["La", 0.8492, 0.4041, 0.821], ["La", 0.409, 0.9864, 0.4383], ["Sc", 0.7523, 0.8987, 0.0414], ["O", 0.7279, 0.0223, 0.893], ["O", 0.1871, 0.1626, 0.8215], ["O", 0.102, 0.8265, 0.0758], ["O", 0.5498, 0.3072, 0.2445], ["O", 0.5301, 0.3101, 0.5296], ["O", 0.2447, 0.5643, 0.1329], ["La", 0.5449, 0.6903, 0.301], ["La", 0.4405, 0.9588, 0.0812], ["O", 0.2759, 0.3629, 0.3656], ["La", 0.5699, 0.1781, 0.6917], ["Sc", 0.1082, 0.32, 0.4566], ["Sc", 0.8278, 0.2231, 0.4754], ["Sc", 0.4056, 0.4407, 0.4769], ["O", 0.3487, 0.5893, 0.3888], ["O", 0.5699, 0.6212, 0.0977], ["O", 0.9425, 0.219, 0.8542], ["O", 0.7467, 0.5775, 0.6489]]}, "structure_after_r2scan": {"lattice_angstrom": [[11.328, -0.235, 0.01], [-0.235, 11.409, 0.092], [0.01, 0.092, 11.097]], "sites_fractional": [["La", 0.3204, 0.9006, 0.735], ["La", 0.9544, 0.763, 0.2784], ["La", 0.9914, 0.0697, 0.7224], ["Sc", 0.2052, 0.525, 0.2974], ["Sc", 0.5394, 0.7213, 0.6227], ["O", 0.7542, 0.0809, 0.3865], ["O", 0.4288, 0.5087, 0.9276], ["Sc", 0.8341, 0.1419, 0.9763], ["O", 0.5931, 0.845, 0.9937], ["O", 0.0167, 0.981, 0.2672], ["O", 0.7305, 0.4827, 0.1791], ["O", 0.2592, 0.0648, 0.067], ["O", 0.7524, 0.551, 0.9165], ["La", 0.5931, 0.3984, 0.0239], ["O", 0.2608, 0.3058, 0.0267], ["O", 0.9923, 0.1935, 0.3934], ["O", 0.5701, 0.5154, 0.4094], ["O", 0.9967, 0.177, 0.105], ["Sc", 0.0074, 0.834, 0.9056], ["O", 0.0091, 0.4077, 0.5784], ["Sc", 0.9022, 0.1135, 0.2578], ["O", 0.0532, 0.4357, 0.3283], ["La", 0.9278, 0.4111, 0.1589], ["O", 0.1898, 0.8943, 0.4998], ["Sc", 0.2606, 0.738, 0.4524], ["O", 0.1489, 0.6952, 0.3085], ["Sc", 0.1234, 0.5204, 0.6725], ["Sc", 0.0392, 0.8033, 0.6058], ["O", 0.9611, 0.5828, 0.7259], ["O", 0.4694, 0.7674, 0.7905], ["O", 0.9234, 0.7075, 0.483], ["O", 0.4461, 0.0232, 0.8656], ["O", 0.1258, 0.8769, 0.771], ["Sc", 0.7631, 0.6385, 0.0793], ["O", 0.9259, 0.6124, 0.1517], ["Sc", 0.6316, 0.4485, 0.5968], ["Sc", 0.3515, 0.173, 0.9277], ["Sc", 0.1071, 0.0388, 0.435], ["O", 0.485, 0.199, 0.0406], ["O", 0.7745, 0.4007, 0.4879], ["Sc", 0.8896, 0.546, 0.5493], ["O", 0.9145, 0.8293, 0.7361], ["O", 0.0566, 0.4132, 0.9792], ["O", 0.4003, 0.2833, 0.7878], ["O", 0.7666, 0.0595, 0.1351], ["Sc", 0.6529, 0.1493, 0.2448], ["Sc", 0.8073, 0.6866, 0.7834], ["Sc", 0.3836, 0.4577, 0.76], ["O", 0.2603, 0.0944, 0.3524], ["O", 0.1575, 0.6652, 0.5822], ["Sc", 0.6743, 0.4041, 0.3258], ["O", 0.8421, 0.7689, 0.9565], ["O", 0.6833, 0.7907, 0.7186], ["La", 0.7581, 0.9217, 0.5465], ["O", 0.5023, 0.0583, 0.2647], ["O", 0.4805, 0.544, 0.6337], ["O", 0.9723, 0.9935, 0.959], ["O", 0.2613, 0.3957, 0.6048], ["O", 0.2278, 0.5182, 0.813], ["Sc", 0.2684, 0.2166, 0.6672], ["Sc", 0.0933, 0.0054, 0.1008], ["Sc", 0.2408, 0.7498, 0.1536], ["O", 0.6598, 0.3561, 0.7508], ["O", 0.5841, 0.9832, 0.6413], ["O", 0.3515, 0.7842, 0.0162], ["O", 0.9721, 0.9574, 0.5368], ["La", 0.3527, 0.2246, 0.2202], ["Sc", 0.0934, 0.2467, 0.9599], ["Sc", 0.4786, 0.6874, 0.9587], ["Sc", 0.2347, 0.4745, 0.9864], ["O", 0.3667, 0.8241, 0.2723], ["O", 0.8132, 0.1427, 0.6265], ["O", 0.773, 0.3017, 0.9987], ["O", 0.3959, 0.8017, 0.5579], ["O", 0.3651, 0.0853, 0.6219], ["O", 0.1255, 0.1664, 0.5729], ["O", 0.6184, 0.7859, 0.4633], ["O", 0.7967, 0.2721, 0.2809], ["O", 0.7559, 0.7877, 0.1889], ["Sc", 0.5998, 0.9138, 0.8151], ["La", 0.8501, 0.4011, 0.8164], ["La", 0.4102, 0.9832, 0.4409], ["Sc", 0.7569, 0.8978, 0.0415], ["O", 0.731, 0.0215, 0.8891], ["O", 0.1862, 0.1626, 0.8241], ["O", 0.0996, 0.8306, 0.0778], ["O", 0.5559, 0.3018, 0.2448], ["O", 0.5141, 0.3126, 0.5403], ["O", 0.2484, 0.5721, 0.1304], ["La", 0.542, 0.6911, 0.2987], ["La", 0.4455, 0.9615, 0.0825], ["O", 0.2769, 0.366, 0.3593], ["La", 0.565, 0.1766, 0.6961], ["Sc", 0.1113, 0.3223, 0.4601], ["Sc", 0.8346, 0.2296, 0.4755], ["Sc", 0.4024, 0.442, 0.4747], ["O", 0.3463, 0.5927, 0.3946], ["O", 0.5714, 0.62, 0.0972], ["O", 0.9472, 0.2219, 0.8529], ["O", 0.7457, 0.5772, 0.6453]]}, "run_times": ["r²SCAN and HSE06 on the channel in our DFT code, 2 runs (3 to 12 atoms): 22 to 28 s each on 16 vCPUs (AMD EPYC, Intel Xeon).", "melt and quench of the film with PET-MAD, 16 runs (122 atoms): 1,379 to 2,052 s each on 4 vCPUs (AMD EPYC, Intel Xeon).", "relaxation of the sheet on the film with PET-MAD and D3, 16 runs (158 atoms): 393 to 631 s each on 4 vCPUs (AMD EPYC).", "r²SCAN+rVV10 relaxation of the stack in our DFT code, 16 runs (158 atoms): 63 to 123 s each on 16 vCPUs (AMD EPYC, Intel Xeon).", "melt, quench and vibrations of the glass with PET-MAD, on its energy's gradient, 6 runs (100 atoms): 1,749 to 1,962 s each on 4 vCPUs (Intel Xeon).", "r²SCAN relaxation of the glass in our DFT code, 6 runs (100 atoms): 109 to 480 s each on 16 vCPUs (AMD EPYC).", "levels of the glass in our DFT code, once with HSE06 and twice with dielectric-dependent PBE0, 6 runs (100 atoms): 213 to 398 s each on 16 vCPUs (AMD EPYC, Intel Xeon)."]}